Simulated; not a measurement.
{"formula": "YS", "space_group": "Fm-3m", "property": "sound speeds, the Debye temperature, and rough estimates of the thermal conductivity", "method": {"name": "Christoffel's equation for sound, starting from the crystal as relaxed in r²SCAN+D3", "program": "dft", "run_in": "r²SCAN+D3", "by_quantity": ["Debye temperature, longitudinal speed of sound, transverse speed of sound: r²SCAN+D3, from the elastic constants"], "in_general": "The elastic constants, from strained cells in the ground state's own method, give the speeds and the Debye temperature. Cahill's model gives the conductivity of a glass, and Slack's formula a rough one for the crystal, with no scattering calculated and the anharmonicity guessed from Poisson's ratio. In our test on 51 measured crystals, with r²SCAN's elastic constants, Slack's was typically off by a factor of 2.6, either way. The ground state's own program gives the stresses. Our own scripts fit the elastic constants to them, and apply the published formulas."}, "values": {"longitudinal_sound_speed_of_a_polycrystal_in_km/s": 5.95, "shear_sound_speed_of_a_polycrystal_in_km/s": 3.22, "Debye_mean_of_the_sound_speeds_in_km/s": 3.39, "highest_sound_speed_in_any_direction_in_km/s": 7.28, "lowest_sound_speed_in_any_direction_in_km/s": 2.35, "acoustic_impedance_of_a_polycrystal_in_MRayl": 28.7, "Debye_temperature_from_the_elastic_constants_in_K": 367, "least_lattice_thermal_conductivity_at_300_K_by_Cahill's_model_in_W/(m_K)": 0.81, "lattice_thermal_conductivity_at_300_K_by_Slack's_formula_in_W/(m_K)": null}, "structure": {"cell": {"a": 5.498}, "sites": [["Y", "4a", 0, 0, 0], ["S", "4b", 0.5, 0.5, 0.5]], "relaxed_in": "r²SCAN+D3", "starting_structure": "a measured one from the Crystallography Open Database"}, "notes_on_the_results": {"notes": ["Sound, from the elastic constants by the DFT code's r²SCAN+D3: in a polycrystal 5.95 km/s lengthwise and 3.22 in shear, from a bulk modulus of 104 GPa, a shear modulus of 50.2 GPa and a density of 4.83 g/cm³. Its acoustic impedance is 28.7 MRayl.", "The three waves' speeds in km/s are 7.28, 2.35 and 2.35 along a. Over all directions they range from 2.35 to 7.28.", "Debye temperature: 367 K, from a mean speed of 3.39 km/s, which is over the single crystal's directions and weights the slowest waves most.", "Cahill's model gives 0.81 W/(m K) at 300 K for the conductivity that its lattice would have as a glass, which is roughly the least that it could have.", "In r²SCAN+D3 it is a metal, whose electrons carry and scatter heat, so Slack's estimate is left out."]}, "run_times": {"this_calculation": ["r²SCAN+D3 relaxation in a fixed cell for the elastic constants, 2 runs (2 atoms, 21×21×21 k-mesh, 1 step): 6 to 9 s each on 16 vCPUs."]}}